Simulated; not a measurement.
{"material": "amorphous SiO₂/largely crystalline HfO₂ with an oxide layer of 75% Y and 25% Eu", "family": "dipole layers between amorphous silica and largely crystalline hafnia", "design": {"dopant": "Y", "codopant": "Eu", "share": 25}, "added_cations_1e14_per_cm2": {"Eu": 1.81, "Y": 5.44}, "method": "Learned potentials made this structure. NEP89 quenched the two films, and PET-MAD relaxed them, and then, with every mass set to 25 u, melted the middle of the stack at 5000 K, held it at 3200 K for 4.5 ps, cooled it to 1400 K in 9 ps and then to 100 K, and relaxed it. r²SCAN in VASP at 420 eV (PAW, Γ point, dipole correction) then relaxed it for up to 12 steps, towards 0.12 eV/Å. Atoms tagged 0 stayed where the potentials put them, and those tagged 2 moved as one body. A threshold shift is the vacuum step of a blank, which is the same stack with a layer of HfO₂, less this stack's. The learned potential is poor for open 4f shells, so it melted Y in place of Eu, and only the DFT relaxation tells the two apart. There Eu is trivalent, with its 4f electrons held in the core, so their levels are left out of the gap. Our DFT code has no PAW file of Eu, Gd or Yb with 4f in the core, so VASP calculated these cells. The undoped ones are our DFT code's.", "check_against_measurements": "This method missed its check: for six elements, differences between mean shifts were 0.32 V off, where 0.25 was allowed and predicting no change gives 0.44. That supports a large change's direction, and not its size. The other quantities are unchecked. No measured shift was compared for Eu. Measured with Y alone, in other stacks: −0.14 V for 0.1 nm of its oxide, and −0.22 V for 0.7 nm (Zheng et al., IEEE Transactions on Electron Devices, 2022).", "limits": "There is no silicon channel, gate metal or fixed charge, and the layer was put at the interface by hand. The potentials have no explicit long-range electrostatics. PET-MAD's energies favour large dipoles more than r²SCAN's do, so it probably exaggerates differences between layers. The slab's free faces can set its gap. The melt's height is fixed by an assumed volume for each oxide, which the added thickness mostly repeats.", "note": "This is one small glass. Its step scatters from glass to glass by 0.6 to 1.2 V, depending on the layer, so only the mean of many is a prediction. A state's shares are of its weight inside VASP's PAW spheres, and another division would give other shares.", "zero_of_the_shifts": "The blank only adds HfO₂ to HfO₂, which should shift nothing, yet its vacuum step lies 0.26 ± 0.05 V from that of the stack with no layer, for an unknown cause. So the zero of these shifts is unsure by about that much, and those from the blank were mostly more negative than the measured ones.", "threshold_shift_of_all_cells_V": {"mean": -0.601, "standard_error": 0.073, "cells": 128, "mean_from_the_stack_with_no_layer": -0.336}, "r2SCAN": {"vacuum_step_hafnia_less_silica_eV": 1.229, "slab_gap_eV": 2.147, "highest_filled_state_shares": {"O": 0.93, "Si": 0.0, "Hf": 0.06, "Y": 0.02, "Eu": 0.0}, "lowest_empty_state_shares": {"O": 0.57, "Si": 0.42, "Hf": 0.0, "Y": 0.0, "Eu": 0.0}, "threshold_shift_V": -2.837, "largest_force_left_eV_per_angstrom": 0.208, "dopants": {"Eu": {"effective_coordination_number": 5.23, "oxygen_bond_angstrom": 2.301, "share_of_its_oxygens_on_Si": 0.36, "share_of_its_oxygens_on_Hf": 0.64}, "Y": {"effective_coordination_number": 5.27, "oxygen_bond_angstrom": 2.275, "share_of_its_oxygens_on_Si": 0.36, "share_of_its_oxygens_on_Hf": 0.64}}, "Si_O_Si_bridges": 42, "oxygens_on_one_Si": 11, "O_O_bonds": 0}, "structure_from_the_learned_potentials": {"cell_angstrom": [10.5, 10.5, 29.0], "elements": "O O O Si O Si O Si O O O Si Si O Si O Si O O Si O O O Si Si O O O Si Si O Si O Si O Si O Si O Si O O Si O Si O O O O Si O O O O O O O O O O Si O Si O Si O O O O O Si O Hf Hf O Hf O O O O O O Hf O Hf Hf O Hf O Hf O O O O O Hf Hf Hf O O Hf O Hf O O O O Hf Hf O O O Hf O O O Hf O O Hf O O O Hf O O O O O O Hf O Hf O O O Hf O O Hf O O Hf O Y Y O Y O Y O O Y O O O O Y O O O Eu Eu O", "tags": "11101001101000111110100100000011100101010110010010110101001111001000111022211212212212111122111211121212112121212212112221222121211121221212122111111111111111111111", "positions_angstrom": [[2.53, 5.924, 9.952], [4.142, 1.684, 11.763], [4.45, 0.154, 9.698], [3.048, 6.274, 8.454], [5.65, 5.819, 10.148], [3.704, 4.766, 5.988], [3.866, 1.414, 7.499], [4.141, 0.165, 11.274], [7.435, 8.18, 12.335], [5.513, 8.206, 5.374], [5.787, 5.807, 12.998], [8.765, 9.824, 6.306], [5.03, 0.634, 8.316], [2.208, 0.648, 5.55], [1.907, 8.811, 12.145], [5.233, 9.638, 11.952], [5.629, 7.082, 9.068], [7.398, 10.315, 10.766], [8.676, 1.583, 9.771], [8.962, 6.721, 6.498], [9.535, 0.283, 12.269], [8.94, 5.704, 7.777], [10.147, 10.12, 5.462], [1.966, 6.573, 11.333], [7.987, 1.631, 8.293], [7.657, 6.452, 5.527], [0.04, 3.918, 8.934], [5.44, 9.821, 7.424], [5.764, 9.775, 5.817], [8.961, 4.293, 8.574], [2.987, 7.545, 12.291], [6.621, 9.003, 11.26], [0.794, 1.493, 9.26], [3.611, 1.467, 5.898], [2.461, 5.691, 5.385], [9.185, 3.155, 15.66], [8.666, 0.412, 7.496], [8.428, 4.071, 11.469], [1.766, 6.825, 7.632], [0.374, 0.06, 8.79], [6.324, 6.992, 7.571], [8.721, 4.974, 12.736], [3.177, 3.013, 11.968], [6.371, 1.542, 8.366], [6.106, 6.777, 5.966], [6.789, 3.764, 11.708], [8.414, 3.063, 7.644], [5.112, 5.533, 5.562], [2.632, 10.122, 11.5], [1.471, 6.856, 6.023], [6.311, 8.281, 9.858], [9.902, 9.83, 9.791], [4.819, 0.511, 5.222], [1.235, 5.507, 12.238], [8.879, 8.308, 6.902], [4.16, 4.257, 11.658], [3.632, 4.993, 7.609], [3.628, 3.132, 5.576], [1.026, 7.94, 11.048], [8.242, 4.624, 9.95], [8.914, 0.282, 10.797], [8.824, 4.778, 15.621], [1.202, 9.896, 5.968], [1.726, 8.403, 5.489], [5.612, 4.982, 11.603], [1.096, 9.805, 7.573], [4.09, 7.516, 8.652], [7.354, 10.024, 5.49], [9.741, 7.434, 14.6], [9.851, 3.115, 11.33], [0.526, 2.958, 10.156], [10.402, 6.494, 5.756], [4.12, 9.394, 23.344], [9.377, 9.39, 23.356], [5.267, 0.641, 23.778], [2.74, 9.576, 19.611], [1.651, 4.006, 19.968], [0.341, 2.389, 21.96], [1.561, 0.624, 20.173], [5.592, 5.893, 21.959], [5.263, 4.144, 23.773], [6.914, 9.649, 18.079], [4.116, 5.891, 23.344], [8.123, 2.39, 21.773], [5.643, 0.63, 18.636], [1.458, 0.641, 22.242], [10.185, 5.837, 18.088], [9.4, 9.32, 13.962], [10.454, 3.087, 14.627], [8.665, 5.902, 19.726], [0.344, 9.391, 21.961], [8.118, 5.893, 21.773], [4.754, 0.938, 16.803], [1.618, 2.181, 17.954], [6.818, 2.365, 18.207], [1.453, 7.64, 22.238], [5.789, 4.328, 18.394], [2.733, 2.293, 19.65], [6.92, 7.76, 20.026], [2.827, 0.646, 23.717], [10.486, 0.278, 17.41], [0.02, 7.636, 23.771], [2.659, 6.476, 18.099], [5.262, 7.642, 23.775], [5.136, 2.58, 14.552], [7.014, 0.642, 20.198], [8.081, 0.642, 23.735], [3.402, 9.771, 16.386], [4.117, 2.391, 23.346], [4.106, 0.706, 19.897], [2.866, 5.888, 21.755], [6.778, 7.201, 15.941], [1.454, 4.139, 22.239], [2.872, 9.402, 21.756], [1.75, 9.91, 17.793], [5.598, 9.394, 21.965], [8.221, 2.344, 19.66], [5.397, 4.368, 16.446], [2.823, 4.143, 23.712], [9.375, 2.387, 23.356], [0.338, 5.888, 21.956], [7.393, 5.868, 18.159], [8.078, 7.642, 23.73], [6.708, 4.142, 22.255], [0.02, 4.138, 23.774], [9.478, 3.931, 19.667], [2.87, 2.389, 21.755], [4.508, 5.973, 18.622], [2.824, 7.643, 23.707], [9.39, 0.724, 19.117], [8.38, 9.285, 19.552], [6.926, 4.13, 20.141], [9.372, 5.888, 23.355], [9.471, 9.068, 17.625], [8.077, 4.141, 23.729], [8.127, 9.399, 21.774], [0.513, 3.952, 18.247], [0.024, 0.638, 23.776], [2.132, 7.663, 19.692], [6.712, 0.643, 22.259], [2.44, 0.853, 15.511], [5.597, 2.392, 21.966], [6.707, 7.642, 22.256], [4.327, 9.32, 18.279], [10.426, 5.299, 13.887], [1.093, 1.255, 13.93], [2.057, 4.799, 17.136], [3.602, 2.84, 16.209], [2.442, 2.901, 13.379], [6.519, 4.25, 14.621], [1.073, 9.398, 13.381], [10.124, 0.121, 15.34], [6.213, 0.824, 15.116], [4.765, 9.482, 14.96], [1.989, 3.036, 10.798], [9.686, 2.63, 17.129], [7.838, 2.432, 15.125], [5.884, 7.651, 17.995], [9.485, 7.677, 19.937], [3.096, 7.701, 16.668], [4.228, 3.053, 18.536], [6.047, 7.945, 14.091], [8.888, 6.935, 16.612], [7.559, 9.679, 14.494]]}, "structure_after_r2SCAN": {"cell_angstrom": [10.5, 10.5, 29.0], "elements": "O O O Si O Si O Si O O O Si Si O Si O Si O O Si O O O Si Si O O O Si Si O Si O Si O Si O Si O Si O O Si O Si O O O O Si O O O O O O O O O O Si O Si O Si O O O O O Si O Hf Hf O Hf O O O O O O Hf O Hf Hf O Hf O Hf O O O O O Hf Hf Hf O O Hf O Hf O O O O Hf Hf O O O Hf O O O Hf O O Hf O O O Hf O O O O O O Hf O Hf O O O Hf O O Hf O O Hf O Y Y O Y O Y O O Y O O O O Y O O O Eu Eu O", "tags": "11101001101000111110100100000011100101010110010010110101001111001000111022211212212212111122111211121212112121212212112221222121211121221212122111111111111111111111", "positions_angstrom": [[2.53, 5.801, 9.912], [3.834, 1.374, 11.921], [4.451, 0.182, 9.694], [3.048, 6.274, 8.454], [5.539, 5.58, 9.934], [3.704, 4.766, 5.988], [3.866, 1.414, 7.499], [4.017, -0.038, 11.22], [7.613, 8.316, 12.248], [5.513, 8.206, 5.374], [5.661, 5.7, 12.709], [8.765, 9.824, 6.306], [5.03, 0.634, 8.316], [2.208, 0.648, 5.55], [1.681, 8.625, 11.93], [5.204, 9.486, 11.828], [5.606, 6.961, 9.041], [7.32, 10.261, 10.5], [8.654, 1.596, 9.756], [8.962, 6.721, 6.498], [9.315, 0.327, 12.212], [8.94, 5.704, 7.777], [10.147, 10.12, 5.462], [1.778, 6.369, 11.245], [7.987, 1.631, 8.293], [7.657, 6.452, 5.527], [0.04, 3.918, 8.934], [5.44, 9.821, 7.424], [5.764, 9.775, 5.817], [8.961, 4.293, 8.574], [2.721, 7.359, 12.249], [6.651, 8.968, 11.166], [0.741, 1.507, 9.192], [3.611, 1.467, 5.898], [2.461, 5.691, 5.385], [8.857, 2.98, 15.33], [8.666, 0.412, 7.496], [8.393, 4.031, 11.444], [1.766, 6.825, 7.632], [0.424, 0.024, 8.832], [6.324, 6.992, 7.571], [8.629, 4.961, 12.687], [3.097, 2.842, 12.04], [6.371, 1.542, 8.366], [6.106, 6.777, 5.966], [6.765, 3.618, 11.562], [8.414, 3.063, 7.644], [5.112, 5.533, 5.562], [2.549, 9.781, 11.163], [1.471, 6.856, 6.023], [6.356, 8.032, 9.919], [9.896, 9.829, 9.799], [4.819, 0.511, 5.222], [1.014, 5.29, 12.094], [8.879, 8.308, 6.902], [4.144, 3.946, 11.508], [3.632, 4.993, 7.609], [3.628, 3.132, 5.576], [0.858, 7.705, 10.825], [8.253, 4.648, 9.942], [8.816, 0.268, 10.717], [8.519, 4.591, 15.421], [1.202, 9.896, 5.968], [1.726, 8.403, 5.489], [5.539, 4.766, 11.4], [1.096, 9.805, 7.573], [4.09, 7.516, 8.652], [7.354, 10.024, 5.49], [9.536, 7.354, 14.464], [9.799, 3.062, 11.307], [0.485, 2.935, 10.158], [10.402, 6.494, 5.756], [3.605, 9.197, 22.852], [8.862, 9.192, 22.864], [4.752, 0.444, 23.286], [2.265, 9.36, 19.148], [1.19, 3.797, 19.476], [-0.174, 2.192, 21.467], [1.062, 0.41, 19.679], [5.077, 5.696, 21.467], [4.748, 3.946, 23.281], [6.445, 9.486, 17.572], [3.601, 5.693, 22.851], [7.608, 2.192, 21.281], [5.128, 0.402, 18.208], [0.943, 0.444, 21.749], [9.962, 5.671, 17.762], [9.096, 9.172, 13.764], [10.206, 2.987, 14.407], [8.219, 5.597, 19.317], [-0.172, 9.194, 21.469], [7.603, 5.695, 21.28], [4.248, 0.767, 16.421], [1.139, 1.956, 17.495], [6.317, 2.129, 17.695], [0.938, 7.442, 21.745], [5.25, 4.145, 17.987], [2.265, 2.066, 19.194], [6.3, 7.701, 19.601], [2.312, 0.448, 23.225], [10.118, 0.244, 17.106], [-0.495, 7.438, 23.279], [2.075, 6.259, 17.623], [4.747, 7.444, 23.282], [4.943, 2.422, 14.221], [6.502, 0.457, 19.719], [7.566, 0.444, 23.242], [2.967, 9.577, 15.957], [3.602, 2.193, 22.854], [3.6, 0.498, 19.455], [2.351, 5.69, 21.262], [6.428, 6.942, 15.668], [0.939, 3.942, 21.747], [2.356, 9.205, 21.264], [1.356, 9.769, 17.332], [5.083, 9.197, 21.472], [7.704, 2.147, 19.179], [4.953, 4.238, 16.053], [2.308, 3.945, 23.22], [8.86, 2.189, 22.864], [-0.177, 5.691, 21.464], [6.924, 5.628, 17.834], [7.562, 7.444, 23.237], [6.193, 3.944, 21.763], [-0.495, 3.941, 23.282], [9.014, 3.692, 19.163], [2.355, 2.192, 21.263], [3.946, 5.764, 18.145], [2.309, 7.446, 23.214], [8.911, 0.565, 18.786], [7.847, 9.172, 19.086], [6.439, 3.885, 19.675], [8.857, 5.69, 22.863], [9.056, 9.064, 17.232], [7.562, 3.943, 23.237], [7.612, 9.202, 21.281], [0.085, 3.734, 17.8], [-0.491, 0.441, 23.284], [1.617, 7.473, 19.202], [6.197, 0.445, 21.766], [2.128, 0.644, 15.006], [5.082, 2.194, 21.473], [6.192, 7.445, 21.764], [3.866, 9.104, 17.848], [10.341, 5.245, 13.927], [0.697, 1.181, 13.598], [1.538, 4.588, 16.541], [3.214, 2.681, 15.653], [2.31, 2.936, 13.429], [6.288, 4.155, 14.405], [0.773, 9.302, 13.04], [9.857, 0.075, 15.035], [5.957, 0.692, 14.992], [4.46, 9.297, 14.668], [1.909, 2.842, 10.864], [9.22, 2.362, 16.798], [7.572, 2.279, 14.671], [5.384, 7.43, 17.645], [8.834, 7.458, 19.256], [2.514, 7.51, 16.223], [3.732, 2.875, 18.118], [5.829, 7.812, 13.858], [8.574, 6.952, 16.489], [7.313, 9.534, 14.449]]}, "run_times": ["melt and quench of 2 cells with the learned potential PET-MAD, 64 runs (164 atoms): 2,312 to 5,777 s each on 4 vCPUs (AMD EPYC, Intel Xeon).", "r²SCAN relaxation in VASP, 128 runs (164 atoms): 1,114 to 4,416 s each on 16 vCPUs (AMD EPYC, Intel Xeon).", "HSE06 single point in VASP, 4 runs (164 atoms): 1,417 to 2,151 s each on 16 vCPUs (AMD EPYC)."]}